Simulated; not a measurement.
{"formula": "Ir2MnGa", "space_group": "P4/mmm", "property": "magnetocrystalline anisotropy and orbital moments", "method": {"name": "r²SCAN with spin–orbit coupling, in the projected form, by second variation, summed by tetrahedra", "program": "dft", "known_error": "On 20 ferromagnetic metals in our tests, given their measured structures and orders, it had the measured easy direction for 16 and the anisotropy constant within a factor of two for 10, but another order can reverse its sign. r²SCAN has no unique form for spins that can tilt. On 60 random magnets with small cells, in the DFT code but with smearing, older PAW data and coarser k-meshes, the spin–orbit part in its multicollinear form, which we trust less, differed from the projected form's by a median of 21%, and had the other sign for 6. In the projected form, second variation came within 10% of self-consistent runs for 56 of the 58 of those that had both."}, "notes": ["With so heavy an element, second variation can be a third off a self-consistent result.", "The anisotropy is for 0 K, and includes the dipolar energy. We haven't tested the orbital moments against measurements.", "The remaining notes are on the crystal's structure and ground state.", "A non-collinear magnetic order, of which none was calculated, may be lower.", "r²SCAN can give a metal moments that are too large, or that the real one lacks, and can choose the wrong order."], "caution": "The crystal's structure or ground state is in some doubt; see the notes after the results.", "values": {"anisotropy_constant_MJ_per_m3": 5.91, "anisotropy_energy_meV_per_magnetic_atom": 2.0, "easy_axis": "b", "hard_axis": "a", "direction_is_clear_of_the_k_point_error": true, "orbital_moments_μB": {"spins along b": {"Ir": -0.02, "Mn": 0.066, "Ga": -0.001}, "spins along c": {"Ir": -0.028, "Mn": 0.066, "Ga": 0.002}}}, "structure": {"cell": {"a": 4.262, "c": 3.055}, "sites": [["Ir", "2e", 0, 0.5, 0.5], ["Mn", "1a", 0, 0, 0], ["Ga", "1c", 0.5, 0.5, 0]], "relaxed_in": "r²SCAN", "starting_structure": "a calculated one from the Open Quantum Materials Database"}, "ground_state": {"method": "r²SCAN", "program": "dft", "energy_above_hull_meV_per_atom": 22, "magnetic_order": "antiferromagnetic"}, "notes_on_the_results": {"notes": ["In the calculated order, spins are parallel out to 3.05 Å, and opposed in 1/4 of the Mn–Mn pairs at 4.26 Å and in 1/4 at 5.24 Å. The real crystal's pattern can be another.", "Spin–orbit coupling is added to the collinear state by second variation. In r²SCAN the spin moments within atomic spheres are Ir ±0.34, ±0.25 and 0.00; Mn ±3.75 μB. The magnetic atoms are taken to be those of Mn.", "The easiest direction is b. Spins along c cost 2.05 meV per magnetic atom more, and along a, the hardest, 3.65. The barrier between the first two is K = 5.91 MJ/m³, to within about 0.42 from the k-points and how they are summed. The order has less symmetry than the crystal, and this is for the domain whose spins are reversed by the shortest step along b and kept by that along a.", "In meV per magnetic atom, the energy along c less that along b is made of +1.92 from spin–orbit coupling in second variation with smearing, +0.29 from removing the smearing and −0.17 from the dipolar fields between the atoms (without a sample's shape). Half the change in each element's spin–orbit energy is Ir +1.58, Mn −0.14, Ga −0.02. That splits what two elements cause together equally between them, and would add up to the first part if second order were exact.", "Orbital moments are means over a site's atoms, projected on orthogonalised (Löwdin) atomic orbitals, in second variation, and positive where parallel to the atom's spin.", "The dipolar part is summed over the spin density of the run without spin–orbit coupling. It leaves out each atom's field on itself, taking an atom to be all the points that lie nearest to it.", "In its projected form, r²SCAN sees the spin density only along the direction that is being tested, so a tilt of the spins away from that direction has no exchange field.", "The finest k-mesh has 5,400 points. The directions' energies are summed on it by tetrahedra, which have no smearing but converge more slowly with the k-mesh. The density, the spin and orbital moments and the elements' shares have a Gaussian smearing of 0.1 eV. The PAW data and the cutoff, of 627 eV, are the defaults of the DFT code.", "The remaining notes are on the crystal's structure and ground state.", "The crystal lies 22 meV per atom above another structure of this formula, one from the Materials Project in space group Fm-3m.", "In its magnetic order, a distortion shifts atoms by up to 0.02 Å, which is averaged out in the structure that is given."]}, "run_times": {"this_property": ["r²SCAN single point (16 atoms, 200 k-points, spin-polarised): 50 s on 8 vCPUs (Intel Xeon).", "NumPy and SciPy, dipolar sum over the spin density: 8 s on 8 vCPUs (Intel Xeon).", "r²SCAN single point with force-theorem magnetic anisotropy, continued from the converged state, 2 runs (16 atoms, 200 k-points, spin-polarised): 13 min (1,600-point k-mesh for the non-self-consistent bands) and 33 min (5,400-point k-mesh for the non-self-consistent bands) on 8 vCPUs (Intel Xeon).", "Together these used 6.2 vCPU-hours."]}}